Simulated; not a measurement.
{"formula": "MoAlSb", "space_group": "I4mm", "property": "relaxed structure and formation energy", "method": {"name": "r²SCAN", "program": "dft", "known_error": "On compounds other than oxides and halides in our tests, it missed measured formation enthalpies by 0.06 eV per atom and volumes by 1.6% on average. Its competing phases and elements may have used any of our builds. Put on one zero, their energies agreed within 0.13 meV per atom in nine of ten, but about one magnetic run in fifty ended in another state."}, "notes": ["A learned potential took the relaxation's first steps, and DFT finished it. No distortion of lower symmetry was looked for, except any that an order of spins or orbitals brings, so the crystal may be unstable against one.", "The values with spin–orbit coupling rest on a further run, with no atom moved. All the others leave it out.", "The hull is built from a list of measured and predicted phases of these elements, in the same method. Most of those were relaxed by a learned potential and then loosely by DFT, which in a few left the potential's cell as it was.", "In our tests the cohesive energies of 22 transition metals missed by 0.4 eV per atom on average, and a compound carries its elements' errors in proportion.", "The states at the Fermi level are averaged over about 0.1 eV.", "The formation energy is relative to bcc Mo, fcc Al and rhombohedral Sb.", "Our list of phases has no other structure of this formula, so none was compared."], "structure": {"cell": {"a": 3.453, "c": 8.577}, "sites": [["Mo", "2a", 0, 0, 0], ["Al", "2a", 0, 0, 0.3419], ["Sb", "2a", 0, 0, 0.6636]], "relaxed_in": "r²SCAN", "before_relaxation": {"source": "a calculated one from the Alexandria database", "space_group": "I4mm", "cell": {"a": 3.469, "c": 8.652}, "sites": [["Mo", "2a", 0, 0, 0], ["Al", "2a", 0, 0, 0.3426], ["Sb", "2a", 0, 0, 0.664]]}}, "values": {"formation_energy_eV_per_atom": -0.147, "energy_above_hull_meV_per_atom": 87, "cohesive_energy_eV_per_atom": 4.07, "band_gap_eV": 0.0, "states_at_fermi_level_per_eV_per_atom": 0.09, "unenhanced_sommerfeld_coefficient_mJ_per_K2_per_mol_of_atoms": 0.22, "density_g_per_cm3": 7.95, "volume_Å3_per_atom": 17.04, "magnetic_order": "none", "formation_energy_with_spin_orbit_eV_per_atom": -0.142, "band_gap_with_spin_orbit_eV": 0.0, "states_at_fermi_level_with_spin_orbit_per_eV_per_atom": 0.09, "dimensions_of_bonding": 3, "is_polar": true, "nearest_neighbours_Å": {"Al–Sb": 2.76, "Mo–Al": 2.79}, "neighbours": {"Mo": "5 Al (4 at 2.79 and 1 at 2.93 Å) and 5 Sb (4 at 2.82 and 1 at 2.89 Å)", "Al": "5 Sb (1 at 2.76 and 4 at 2.88 Å) and 5 Mo (4 at 2.79 and 1 at 2.93 Å)", "Sb": "5 Al (1 at 2.76 and 4 at 2.88 Å) and 5 Mo (4 at 2.82 and 1 at 2.89 Å)"}, "shortest_distances_of_other_pairs_Å": {"Mo–Mo": 3.45, "Al–Al": 3.45, "Sb–Sb": 3.45}, "lowest_mixture_of_other_formulas": [{"formula": "Mo3Al", "space_group": "Pm-3n", "share_of_atoms": 0.444, "formation_energy_eV_per_atom": -0.257, "structure_is_from": "the Materials Project"}, {"formula": "AlSb", "space_group": "F-43m", "share_of_atoms": 0.444, "formation_energy_eV_per_atom": -0.27, "structure_is_from": "the Materials Project"}, {"formula": "Sb", "share_of_atoms": 0.111}], "energy_above_that_mixture_meV_per_atom": 87}, "notes_on_the_results": {"notes": ["No lower state came from starting with parallel spins.", "It has no gap, as the valence and conduction bands overlap, by at least 0.22 eV.", "With spin–orbit coupling it has no gap, as the valence and conduction bands overlap by at least 0.25 eV. Without it there is none, as they overlap by at least 0.22 eV. The two overlaps come from different k-points, so a change in them needn't all be the coupling's."]}, "run_times": {"relaxation_and_ground_state": ["The learned potential PET-MAD, first guess at the structure, which DFT may not use (3 atoms): 11 s on 4 vCPUs (AMD EPYC).", "r²SCAN single point, 4 runs (3 atoms): from 5 s (600 k-points, light settings) to 7 s (600 k-points, spin-polarised, light settings) on 4 vCPUs (AMD EPYC), summing to 24 s.", "r²SCAN relaxation (3 atoms, 864 k-points, 5 steps): 11 s on 4 vCPUs (AMD EPYC).", "r²SCAN relaxation (3 atoms, 4,000 k-points, 3 steps): 9 s on 16 vCPUs (AMD EPYC).", "r²SCAN single point with band energies, 3 runs (3 atoms, 864 k-points): from 6 s (bands at 28 k-points) to 20 s (bands at 1,185 k-points) on 4 vCPUs (AMD EPYC), summing to 37 s.", "r²SCAN single point with density of states (3 atoms, 3,087 k-points): 17 s on 4 vCPUs (AMD EPYC).", "r²SCAN+SOC single point with density of states (3 atoms, 3,087 k-points): 13 s on 16 vCPUs (AMD EPYC).", "r²SCAN+SOC single point with band energies (3 atoms, 3,087 k-points, bands at 12 k-points): 8 s on 16 vCPUs (AMD EPYC).", "Together these used 15 vCPU-minutes."]}}